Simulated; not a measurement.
{"formula": "SrCuScSe3", "space_group": "P2_1/m", "property": "Seebeck coefficient against doping and temperature", "of": {"carriers": "holes"}, "method": {"name": "Boltzmann equation at a constant relaxation time, on HSE06's bands with spin–orbit coupling, as our own script fitted them to its levels and r²SCAN's", "program": "The DFT code and BoltzTraP2 26.3.1", "known_error": "In our tests on 16 doped crystals with gaps under 1 eV in r²SCAN, it missed 66 measured coefficients by 20 μV/K in the median, and nine in ten by under 70."}, "notes": ["BoltzTraP2 interpolated the bands from 387 k-points that symmetry leaves distinct, and misses further points near the edges by about 1 meV.", "Each mass is that of one parabolic band with as many holes and the same conductivity or Seebeck coefficient.", "While one sign of carrier conducts, the coefficient depends on how the relaxation time changes with energy, and not on its length. The second set of values has scattering in proportion to the density of states, which in doped crystals missed measurements by more, nearly always falling short, and sometimes had the wrong sign.", "The highest power factor is sought among the dopings of 10¹⁷ to 10²¹ per cm³ that give the coefficient the carriers' own sign, and leave the Fermi level within 0.5 eV of the gap.", "Doping only moves the Fermi level in the static crystal's bands, which is crude at 10²¹ per cm³. Phonon drag and polarons are left out, and whether the crystal can be so doped or so heated isn't calculated.", "The remaining notes are on the crystal's structure and ground state.", "r²SCAN puts Cu's and Ag's filled d levels too high, so such a compound's gap is typically 0.6 to 1.1 eV too narrow, and can close."], "caution": "Some of these results are doubtful; see the notes after them.", "structure": {"cell": {"a": 8.25, "b": 3.975, "c": 8.936, "beta": 105.5}, "sites": [["Sr", "2e", 0.1986, 0.25, 0.2465], ["Cu", "2e", 0.0796, 0.25, 0.5853], ["Sc", "2e", 0.676, 0.25, 0.1618], ["Se", "2e", 0.1067, 0.25, 0.8649], ["Se", "2e", 0.5533, 0.25, 0.8432], ["Se", "2e", 0.7656, 0.25, 0.4726]], "relaxed_in": "r²SCAN", "starting_structure": "a calculated one from the Open Quantum Materials Database"}, "values": {"net_doping_per_cm3": [1e+18, 1e+19, 1e+20, 1e+21], "seebeck_coefficient_microvolt_per_K": {"300 K": [528, 333, 158, 23], "600 K": [619, 421, 228, 61], "900 K": [656, 465, 269, 93]}, "seebeck_coefficient_with_scattering_by_density_of_states_microvolt_per_K": {"300 K": [453, 259, 100, 27], "600 K": [567, 371, 188, 42], "900 K": [610, 428, 236, 63]}, "seebeck_coefficient_by_axis_microvolt_per_K": {"best conducting": {"300 K": [534, 339, 164, 22], "600 K": [624, 427, 233, 50], "900 K": [658, 464, 267, 77]}, "second": {"300 K": [510, 314, 132, 44], "600 K": [590, 392, 200, 155], "900 K": [662, 475, 286, 181]}, "third": {"300 K": [485, 289, 107, -10], "600 K": [561, 363, 169, 31], "900 K": [515, 417, 224, 117]}}, "conductivity_over_relaxation_time_1e18_per_ohm_m_s": {"300 K": [0.038, 0.38, 3.5, 23], "600 K": [0.031, 0.31, 3.0, 22], "900 K": [0.028, 0.27, 2.7, 21]}, "conductivity_over_relaxation_time_by_axis_1e18_per_ohm_m_s": {"best conducting": {"300 K": [0.091, 0.91, 8.5, 65], "600 K": [0.08, 0.79, 7.7, 59], "900 K": [0.071, 0.71, 6.9, 54]}, "second": {"300 K": [0.019, 0.19, 1.6, 3.6], "600 K": [0.013, 0.13, 1.1, 6.9], "900 K": [0.011, 0.1, 0.99, 9.7]}, "third": {"300 K": [0.0035, 0.033, 0.24, 0.43], "600 K": [0.0019, 0.018, 0.15, 0.48], "900 K": [0.0014, 0.013, 0.11, 0.55]}}, "undoped_seebeck_coefficient_microvolt_per_K": {"600 K": -256, "900 K": -206}, "undoped_seebeck_coefficient_with_scattering_by_density_of_states_microvolt_per_K": {"600 K": -604, "900 K": -492}, "undoped_seebeck_coefficient_by_axis_microvolt_per_K": {"best conducting": {"600 K": -28, "900 K": -45}, "second": {"600 K": -948, "900 K": -695}, "third": {"600 K": 976, "900 K": 759}}, "undoped_conductivity_over_relaxation_time_1e18_per_ohm_m_s": {"600 K": 3.6e-05, "900 K": 0.0036}, "undoped_conductivity_over_relaxation_time_by_axis_1e18_per_ohm_m_s": {"best conducting": {"600 K": 7.4e-05, "900 K": 0.0074}, "second": {"600 K": 3.1e-05, "900 K": 0.0031}, "third": {"600 K": 3.4e-06, "900 K": 0.00032}}, "undoped_carriers_of_each_sign_per_cm3": {"600 K": 450000000000000.0, "900 K": 4.8e+16}, "fermi_level_below_the_valence_band_top_eV": {"300 K": [-0.09, -0.03, 0.05, 0.24], "600 K": [-0.25, -0.13, 0.0, 0.23], "900 K": [-0.42, -0.24, -0.06, 0.22]}, "conductivity_mass_in_electron_masses": {"300 K": [0.74, 0.75, 0.81, 1.2], "600 K": [0.9, 0.9, 0.94, 1.3], "900 K": [1.0, 1.0, 1.1, 1.3]}, "seebeck_mass_in_electron_masses": {"300 K": [1.3, 1.3, 1.4, 0.78], "600 K": [1.3, 1.3, 1.3, 1.0], "900 K": [1.2, 1.2, 1.2, 1.1]}, "highest_power_factor_over_relaxation_time_1e10_W_per_m_K2_s": {"300 K": 8.7, "600 K": 17, "900 K": 24}, "doping_at_that_power_factor_per_cm3": {"300 K": 1e+20, "600 K": 2e+20, "900 K": 3e+20}, "seebeck_coefficient_at_that_power_factor_microvolt_per_K": {"300 K": 142, "600 K": 170, "900 K": 172}, "gap_of_these_bands_eV": 1.27}, "ground_state": {"method": "r²SCAN", "program": "dft", "energy_above_hull_meV_per_atom": 6, "magnetic_order": "none"}, "notes_on_the_results": {"notes": ["The bands are r²SCAN's, corrected by a fit to HSE06's own levels at 38 k-points. Near the edges the fit misses a point that is left out of it by about 4 meV, on average.", "The bands have a gap of 1.27 eV, against a gap of 0.62 eV in r²SCAN with spin–orbit coupling.", "Within 0.3 eV of their top, the valence bands have maxima at Γ (one valley).", "At 900 K and light doping, the undoped crystal's own electrons and holes shrink the second set's values, which then hang on the gap.", "The undoped values hang on the gap, and the coefficient above all on the assumption that electrons and holes have the same relaxation time. At 600 and 900 K they hold only for a perfect crystal, since a real one's defects can outnumber so few carriers. At 600 K the coefficient can be tens of μV/K off, since the sums count no state over 18 kT from the Fermi level. At 300 K the gap is too wide for the sums to give them.", "The values without an axis are for grains of all orientations side by side. In so low a symmetry the axes are the conductivity's principal ones, which are found anew at each doping and temperature. It can conduct under 5% as well along the third as it does at best, so the coefficient there is of little use, and a few carriers of the other sign can set it.", "The remaining notes are on the crystal's structure and ground state.", "The crystal lies 6 meV per atom above another structure of this formula, one from OQMD in space group Cmcm."]}, "run_times": {"this_property": ["r²SCAN+SOC single point with band energies, 8 runs (12 atoms, 72 k-points): from 19 s (bands at 8 k-points) to 95 s (bands at 82 k-points) on 16 vCPUs, summing to 6.6 min.", "Gaussian-process model of a hybrid's correction to the bands, 3 runs: 2 s each on 4 vCPUs, summing to 6 s.", "HSE06+SOC single point with band energies, 4 runs (12 atoms, 18 k-points, light settings): from 1.7 min (bands at 6 k-points) to 2.7 min (bands at 9 k-points) on 32 vCPUs (Intel Xeon), summing to 8.5 min.", "BoltzTraP2, band interpolation and Boltzmann transport (12 atoms, 7 bands, 387 irreducible k-points): 5 s on 4 vCPUs (AMD EPYC).", "BoltzTraP2, band interpolation and search for valleys (12 atoms, 7 bands, 387 irreducible k-points): 3 s on 4 vCPUs (AMD EPYC).", "Together these used 6.3 vCPU-hours."]}}